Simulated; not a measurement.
{"formula": "AlBr2Cl", "space_group": "Amm2", "property": "electric field gradients and quadrupole couplings", "method": {"name": "r²SCAN+rVV10", "program": "dft", "known_error": "In our tests on 74 crystals, 83 quadrupole couplings of various elements lay typically 10% from the measured ones, and within 25% four times in five, though small ones can be far off."}, "notes": ["The gradients are for atoms at rest. Vzz is the tensor's principal value of largest size. A coupling is the size of eQVzz/h, for the isotope's tabulated quadrupole moment Q (Stone, IAEA, INDC(NDS)-0833, 2021). A site's number counts its element's sites in the structure's order.", "The remaining notes are on the crystal's structure and ground state.", "The gap of a halide in r²SCAN+rVV10 is typically 25 to 35% too narrow, by our tests."], "structure": {"cell": {"a": 6.034, "b": 11.056, "c": 6.447}, "sites": [["Al", "4c", 0.2536, 0, 0], ["Br", "2a", 0, 0, 0.3063], ["Br", "2b", 0.5, 0, 0.6891], ["Br", "4d", 0, 0.1551, 0.852], ["Cl", "4e", 0.5, 0.1417, 0.1369]], "relaxed_in": "r²SCAN+rVV10", "starting_structure": "a calculated one from the Open Quantum Materials Database"}, "values": {"sites": {"Al": {"Vzz_1e21_V_per_m2": -0.31, "asymmetry": 0.35, "isotope": "27Al", "quadrupole_coupling_size_MHz": 1.1, "highest_NQR_line_MHz": 0.323}, "Br1": {"Vzz_1e21_V_per_m2": -28.9, "asymmetry": 0.04, "isotope": "79Br", "quadrupole_coupling_size_MHz": 216, "highest_NQR_line_MHz": 108}, "Br2": {"Vzz_1e21_V_per_m2": -28.1, "asymmetry": 0.21, "isotope": "79Br", "quadrupole_coupling_size_MHz": 210, "highest_NQR_line_MHz": 106}, "Br3": {"Vzz_1e21_V_per_m2": -28.7, "asymmetry": 0.1, "isotope": "79Br", "quadrupole_coupling_size_MHz": 215, "highest_NQR_line_MHz": 107}, "Cl": {"Vzz_1e21_V_per_m2": -13.0, "asymmetry": 0.08, "Vzz_axis": "at 90° to its shortest bond (to Al)", "isotope": "35Cl", "quadrupole_coupling_size_MHz": 25.8, "highest_NQR_line_MHz": 12.9}}}, "ground_state": {"method": "r²SCAN+rVV10", "program": "dft", "energy_above_hull_meV_per_atom": 56, "magnetic_order": "none"}, "notes_on_the_results": {"notes": ["Among the atoms of Cl, Vzz lies along 2 different directions.", "By Löwdin's projections, Cl's p orbital along the axis of Vzz holds 1.94 electrons, and the two across it 1.73 each on average. These counts move charge from anions to cations, so they compare only between sites with like neighbours, and to about 0.03 electron. In our tests such counts followed large changes of a gradient, but not always those of about 10%."]}, "run_times": {"this_property": ["r²SCAN+rVV10 single point with electric field gradients (8 atoms, 180 k-points): 35 s on 4 vCPUs (Intel Xeon).", "r²SCAN+rVV10 single point (8 atoms, 180 k-points): 26 s on 4 vCPUs (Intel Xeon).", "Together these used 4.1 vCPU-minutes."]}}